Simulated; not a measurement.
{"formula": "Ba2ScPd4Sb3", "space_group": "P-4m2", "property": "relaxed structure and formation energy", "method": {"name": "r²SCAN", "program": "dft", "known_error": "On compounds other than oxides and halides in our tests, it missed measured formation enthalpies by 0.06 eV per atom and volumes by 1.6% on average. Its competing phases and elements may have used any of our builds. Put on one zero, their energies agreed within 0.13 meV per atom in nine of ten, but about one magnetic run in fifty ended in another state."}, "notes": ["A learned potential took the relaxation's first steps, and DFT finished it. No distortion of lower symmetry was looked for, except any that an order of spins or orbitals brings, so the crystal may be unstable against one.", "The values with spin–orbit coupling rest on a further run, with no atom moved. All the others leave it out.", "The hull is built from a list of measured and predicted phases of these elements, in the same method. Most of those were relaxed by a learned potential and then loosely by DFT, which in a few left the potential's cell as it was.", "In our tests the cohesive energies of 22 transition metals missed by 0.4 eV per atom on average, and a compound carries its elements' errors in proportion.", "The states at the Fermi level are averaged over about 0.1 eV.", "A label such as Pd1 counts that element's sites, in the structure's order.", "Our list of phases has no other structure of this formula, so none was compared."], "structure": {"cell": {"a": 4.661, "c": 11.135}, "sites": [["Ba", "2g", 0, 0.5, 0.2631], ["Sc", "1a", 0, 0, 0], ["Pd", "1c", 0.5, 0.5, 0.5], ["Pd", "1d", 0, 0, 0.5], ["Pd", "2g", 0, 0.5, 0.8699], ["Sb", "1b", 0.5, 0.5, 0], ["Sb", "2g", 0, 0.5, 0.6247]], "relaxed_in": "r²SCAN", "before_relaxation": {"source": "a calculated one from the Alexandria database", "space_group": "P-4m2", "cell": {"a": 4.677, "c": 11.261}, "sites": [["Ba", "2g", 0, 0.5, 0.2628], ["Sc", "1a", 0, 0, 0], ["Pd", "1c", 0.5, 0.5, 0.5], ["Pd", "1d", 0, 0, 0.5], ["Pd", "2g", 0, 0.5, 0.8689], ["Sb", "1b", 0.5, 0.5, 0], ["Sb", "2g", 0, 0.5, 0.6254]]}}, "values": {"formation_energy_eV_per_atom": -0.906, "energy_above_hull_meV_per_atom": 99, "cohesive_energy_eV_per_atom": 4.12, "band_gap_eV": 0.0, "states_at_fermi_level_per_eV_per_atom": 0.48, "unenhanced_sommerfeld_coefficient_mJ_per_K2_per_mol_of_atoms": 1.14, "density_g_per_cm3": 7.62, "volume_Å3_per_atom": 24.19, "magnetic_order": "none", "formation_energy_with_spin_orbit_eV_per_atom": -0.902, "band_gap_with_spin_orbit_eV": 0.0, "states_at_fermi_level_with_spin_orbit_per_eV_per_atom": 0.49, "dimensions_of_bonding": 3, "is_polar": false, "nearest_neighbours_Å": {"Pd–Sb": 2.71, "Sc–Pd": 2.74, "Ba–Pd": 3.52}, "neighbours": {"Ba": "8 Pd (4 at 3.52 and 4 at 3.61 Å), 6 Sb (4 at 3.52 and 2 at 3.74 Å) and 2 Sc at 3.74 Å [1 more Sb at 4.03 Å]", "Sc": "4 Pd at 2.74 Å, 4 Sb at 3.30 Å and 4 Ba at 3.74 Å [distorted cuboctahedron]", "Pd1 and Pd2": "4 Sb at 2.71 Å, 4 Pd at 3.30 Å and 4 Ba at 3.52 Å", "Pd3": "3 Sb (1 at 2.73 and 2 at 2.74 Å), 2 Sc at 2.74 Å and 4 Ba at 3.61 Å", "Sb1": "4 Pd at 2.74 Å, 4 Sc at 3.30 Å and 4 Ba at 3.74 Å [distorted cuboctahedron]", "Sb2": "5 Pd (4 at 2.71 and 1 at 2.73 Å) and 4 Ba at 3.52 Å [1 more Ba at 4.03 Å]"}, "lowest_mixture_of_other_formulas": [{"formula": "Ba3Pd4Sb4", "space_group": "C2/m", "share_of_atoms": 0.367, "formation_energy_eV_per_atom": -0.961, "structure_is_from": "Alexandria"}, {"formula": "BaPdSb", "space_group": "P-6m2", "share_of_atoms": 0.3, "formation_energy_eV_per_atom": -1.031, "structure_is_by_analogy": true}, {"formula": "ScPdSb", "space_group": "F-43m", "share_of_atoms": 0.2, "formation_energy_eV_per_atom": -1.141, "structure_is_from": "the Materials Project"}, {"formula": "ScPd3", "space_group": "Pm-3m", "share_of_atoms": 0.133, "formation_energy_eV_per_atom": -0.867, "structure_is_from": "the Materials Project"}], "energy_above_that_mixture_meV_per_atom": 99}, "notes_on_the_results": {"notes": ["The formation energy is relative to bcc Ba, hcp Sc (ferromagnetic in r²SCAN, unlike the real metal; the moments lower that metal by about 40 meV per Sc atom), fcc Pd (ferromagnetic in r²SCAN, unlike the real metal; the moments lower that metal by about 10 meV per Pd atom) and rhombohedral Sb.", "No lower state came from starting with parallel or opposed spins."]}, "run_times": {"relaxation_and_ground_state": ["The learned potential PET-MAD, first guess at the structure, which DFT may not use (10 atoms): 7 s on 4 vCPUs (AMD EPYC).", "r²SCAN single point, 8 runs: from 9 s (10 atoms, 128 k-points, light settings) to 1.7 min (20 atoms, 64 k-points, spin-polarised, light settings) on 4 vCPUs (Intel Xeon), summing to 4.6 min.", "r²SCAN single point (20 atoms, 64 k-points, spin-polarised, light settings): 32 s on 16 vCPUs (Intel Xeon).", "r²SCAN relaxation (10 atoms, 192 k-points, 5 steps): 11 s on 16 vCPUs (Intel Xeon).", "r²SCAN single point with band energies (10 atoms, 196 k-points, bands at 101 k-points): 20 s on 16 vCPUs (Intel Xeon).", "r²SCAN single point with density of states (10 atoms, 147 k-points, 1,176-point k-mesh for the density of states): 16 s on 16 vCPUs (Intel Xeon).", "r²SCAN+SOC single point with density of states (10 atoms, 147 k-points, 1,176-point k-mesh for the density of states): 69 s on 16 vCPUs (Intel Xeon).", "Together these used 58 vCPU-minutes."]}}